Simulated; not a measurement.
{"formula": "Y3NiZn3", "space_group": "Imm2", "property": "magnetic moments under pressure", "method": {"name": "r²SCAN, from cells of slightly less and more volume with the shape and atoms relaxed, at 0 K", "program": "dft", "known_error": "In our tests of r²SCAN on three strongly magnetic metals, the net moment's fall with pressure was within 12% of the measured one in two of them, but three times too small in YFe₂, and in 29 crystals whose d ln m/d ln V was 1 or more, another meta-GGA found no magnetic order in half, and typically differed by a factor of two in the rest."}, "caution": "The crystal's structure or ground state is in some doubt; see the notes after the results.", "structure": {"cell": {"a": 3.763, "b": 4.33, "c": 18.34}, "sites": [["Y", "2a", 0, 0, 0], ["Y", "2a", 0, 0, 0.3703], ["Y", "2b", 0, 0.5, 0.1738], ["Ni", "2b", 0, 0.5, 0.6112], ["Zn", "2a", 0, 0, 0.544], ["Zn", "2a", 0, 0, 0.8188], ["Zn", "2b", 0, 0.5, 0.7421]], "relaxed_in": "r²SCAN", "starting_structure": "a guess, made by putting other elements into a known structure and scaling its cell"}, "values": {"log_moment_slope_with_log_volume": -0.08, "hydrostatic_bulk_modulus_GPa": 67.9}, "ground_state": {"method": "r²SCAN", "program": "dft", "energy_above_hull_meV_per_atom": 36, "magnetic_order": "ferromagnetic", "kind_of_order_is_decided_in_this_method": false}, "notes_on_the_results": {"notes": ["With 2% less and more volume (steps of 0.02 in ln V), and the shape and atoms relaxed, in the same magnetic order, the pressure changes by +1.41 and −1.31 GPa, which is a bulk modulus of 67.9 GPa. Each 1% of volume changes a by 0.54%, b by 0.22% and c by 0.24%.", "The integral of the spin density's size, which is 0.11 μB per atom, changes by −0.02% when squeezed and by −0.34% when stretched, so d ln m/d ln V is −0.08. The net moment changes by +0.006 and −0.010 μB per formula unit.", "The remaining notes are on the crystal's structure and ground state.", "The magnetic order is undecided, since a rougher run with opposed spins, which are slight within the atomic spheres, ended near or below parallel spins and wasn't followed up. DFT often gives a metal weak moments that the real one lacks, so this one's may not be real."]}, "run_times": {"this_property": ["r²SCAN relaxation in a fixed cell, 8 runs (7 atoms, 640 k-points, spin-polarised): from 42 s to 1.8 min (both of those: 2 steps) on 16 vCPUs, summing to 8.6 min."]}}